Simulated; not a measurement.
{"fragment": "Si", "formula": "Si", "covered_by": "Si*, 20 in the cell, or 12.6 a nm²", "face": "MnP-type RhSi(011)", "about": "Part of a network of reactions for the thermal atomic layer deposition of RhSi on itself. The slab was cut from the crystal at rev-vdW-DF2's lattice (a = 5.570, b = 3.107, c = 6.393 Å), and is 7.0 Å thick, with its lowest 50% of atoms held and Si outermost. In rev-vdW-DF2 it had the lowest surface energy of 38 endings of 9 low-index faces that aren't polar, each in its smallest cell, at chemical potentials midway between those of the film's equilibria with its two neighbouring solids. In rev-vdW-DF2's tests of this slab with Cl, CO and an adatom, a finer k-mesh than the energies' moved an energy of adsorption by up to 0.02 eV (1.2%), and more held layers by 0.05 eV (3.8%), where the percentages are of those energies' mean size. The film is taken to be this form of the crystal, though it may grow in another, or be amorphous.", "method": "Plane-wave PAW DFT in our DFT code. rev-vdW-DF2 made the structures and vibrations, from starts that learned potentials proposed, and r²SCAN+rVV10, optB88-vdW and RPBE are single points on those structures. optB88-vdW is close kin to rev-vdW-DF2, so their agreement shows little. RPBE has no dispersion, so it binds large fragments too weakly, to the slab and to each other. A star marks what is adsorbed. Energies are electronic, with no zero-point energy unless they say so. PET-MAD ran with D3 dispersion. The slab is Rh48Si48, with its lowest 48 atoms held, in a cell of 1.58 nm² by 22.5 Å, with a dipole correction. Its k-mesh is 2×2 shifted for structures and 2×2 shifted for energies, which are extrapolated from a Gaussian smearing of 0.2 eV. Each energy had a search for lower electronic states. rev-vdW-DF2's also tested for a magnet, and the other methods have spin only where it found one. In a bond or a structure the slab's atoms are marked (s) and the layer's (l), and z is from the slab's highest atom under the layer alone. Atoms count as bonded within 1.22 times the sum of their covalent radii plus 0.1 Å, and hollows of different stacking aren't told apart. Wavenumbers are with the slab held still, so by the reduced mass the stretch of a bond to one of its atoms is too low, by up to about half where that atom is much the lighter. The layer is held still too, so the stretch of a heavy atom's bond to one of its light atoms can be several times too low. The layer serves as the surface. Its atoms stay near their places in the lowest arrangement found in which all touch the slab, and none of the slab's moves by over about 1.8 Å. Each energy is taken against that layer alone. Whatever the equation names is added to the whole layer. Whether such a layer would form, or last at a process's temperature, isn't tested here.", "the_layer_alone_in_rev-vdW-DF2": {"copies_by_their_bonds": {"Si to 2 Rh and 1 Si": 8, "Si to 1 Rh and 1 Si": 7, "Si to 1 Si": 3, "Si to 2 Rh": 1, "Si to 1 Rh and 2 Si": 1}, "contacts_of_bonding_length_between_copies": {"Si–Si": 27}}, "known_errors": ["Against 9 binding energies of H, O and small molecules on Ru, Rh and Ir, derived from measurements, the mean absolute error was 0.33 eV (29% of the mean size) in rev-vdW-DF2, 0.49 (43%) in r²SCAN+rVV10, 0.33 (29%) in optB88-vdW and 0.29 (25%) in RPBE. In rev-vdW-DF2, all of them were too strong. RPBE's error is mostly that of NH₃ and two alkanes, which it binds too weakly or not at all. In rev-vdW-DF2, 7 differences between them of over 0.2 eV (0.61 on average) were 25% off, and 100% had the right sign. So rev-vdW-DF2 missed our pass mark (0.2 eV and 25%, with differences under 50% off and 85% right in sign). Trends between faces are barely tested. No measured case had a halogen, a precursor or a large ligand, or was on Mo or a compound.", "No measured case had B, Si, P, a bare cluster or a C–C scission, and the error in an energy of formation grows with each atom.", "That check is of clean faces. Among spectators only two values were checked, water's binding among O on Ru and CO's barrier to burning among O on Rh (with 0.44 of a layer, against the measured 0.5), and the mean absolute error was 0.18 eV (20% of the mean size) in rev-vdW-DF2, 0.33 (37%) in r²SCAN+rVV10, 0.18 (21%) in optB88-vdW and 0.27 (30%) in RPBE. These are too few for a pass.", "A lower arrangement may exist. A fragment that is no step's reactant has seldom had such a start.", "Of 161 random states and tops on covered faces, a search twice as long from another seed found one lower by over 0.1 eV for 29 (18%), by 1.12 eV at most, and only a higher one for 25. It found one for 1 of the 2 that had none.", "In 14 random cases with no spin in the narrower cells, VASP's r²SCAN+rVV10 gave the saddles' heights over their two ends within 0.008 eV of this program's on average (1.0% of their mean size), and 0.04 eV at worst."], "search": "The learned potential PET-MAD relaxed 32 starts. Another learned potential relaxed the lowest again, with more starts. DFT relaxed 5 of the proposed structures.", "reaction": "SiH4(g) → Si* + 2 H2(g)", "its_energy_eV": {"covered": {"rev-vdW-DF2": -0.13, "r²SCAN+rVV10": -0.13, "optB88-vdW": -0.01, "RPBE": 0.04, "range": "0.17 eV, of values near zero (0.12 eV without RPBE)", "signs": "differ, but only by RPBE's"}, "clean": {"rev-vdW-DF2": -0.57, "r²SCAN+rVV10": -0.46, "optB88-vdW": -0.47, "RPBE": -0.36}}, "rise_from_the_clean_face_eV": {"rev-vdW-DF2": 0.44, "r²SCAN+rVV10": 0.33, "optB88-vdW": 0.46, "RPBE": 0.41, "range": "0.13 eV, 32% of their mean size (0.13 eV without RPBE)", "signs": "agree"}, "in_rev-vdW-DF2": {"bonded": "Si to 4 Si", "bonded_on_the_clean_face": "Si to 4 Rh and 2 Si", "bonds_to_the_slab_Å": {"Si1–Si(l)": [2.39, 2.45, 2.46], "Si1–Si(s)": [2.56]}, "bader_charge_e": 0.02, "work_function_eV": {"the_layer_alone": 4.66, "with_it": 4.71}, "wavenumbers_cm-1": "242 258 294", "structure_Å": "Si1 0.00 0.00 2.43; Si(s) -0.39 0.22 -0.10; Si(l) -2.00 1.09 1.53; Si(l) 2.03 0.61 1.17; Si(l) 0.25 -2.10 1.33"}, "notes_on_the_results": {"doubts": ["Si* moves an atom of the slab or the layer by 1.24 Å, so it doesn't simply lie on the face as that was cut."]}, "run_times": ["a search for a fragment's layers with the learned potential PET-MAD (132 atoms): 6,828 s on 16 vCPUs (AMD EPYC).", "anneals by molecular dynamics, and relaxations with a learned potential, and not DFT (116 atoms): 104 s on one shared H100.", "relaxations with a learned potential, and not DFT, 2 runs (116 to 117 atoms): 1 to 3 s each on one shared H100.", "rev-vdW-DF2 relaxation of a slab in our DFT code, 10 runs (116 to 117 atoms): 87 to 206 s each on 16 vCPUs (AMD EPYC, Intel Xeon).", "rev-vdW-DF2 single point on a slab in our DFT code, with a search for lower electronic states, 3 runs (116 to 117 atoms): 80 to 335 s each on 16 vCPUs (AMD EPYC, Intel Xeon).", "a search for a fragment's poses with the learned potential PET-MAD (117 atoms): 159 s on 16 vCPUs (Intel Xeon).", "r²SCAN+rVV10 single point on a slab in our DFT code, with a search for lower electronic states, 2 runs (116 to 117 atoms): 112 to 133 s each on 16 vCPUs (AMD EPYC).", "optB88-vdW single point on a slab in our DFT code, with a search for lower electronic states, 2 runs (116 to 117 atoms): 46 to 74 s each on 16 vCPUs (AMD EPYC, Intel Xeon).", "RPBE single point on a slab in our DFT code, with a search for lower electronic states, 2 runs (116 to 117 atoms): 45 to 78 s each on 16 vCPUs (AMD EPYC, Intel Xeon).", "rev-vdW-DF2 force constants of an adsorbate by finite differences in our DFT code (117 atoms): 220 s on 16 vCPUs (Intel Xeon)."]}